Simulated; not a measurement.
{"material": "amorphous Sn₆₅Ga₃₅ oxide", "nominal_atomic_percent": {"Ga": 12.39, "O": 64.6, "Sn": 23.01}, "how_its_cells_were_made": "The learned potential PET-MAD-S 1.6 cooled 6 melts of about 98 atoms (starting temperature 3300 to 3900 K) at 74 to 86 K/ps, with its pressure corrected to DFT's, to 45% of their starting temperature, and then to 300 K in a few ps. VASP, in r²SCAN+rVV10 without spin, then relaxed each glass's atoms and volume at 0 K. Springs kept the hot anions from pairing. So fast a quench leaves more disorder than a real glass has, and the composition may really crystallise or unmix.", "cell": "Number 4 of 6. One cell's values scatter about the glass's.", "atoms_in_the_cell": {"Ga": 12, "O": 62, "Sn": 22}, "structure": {"method": "A learned potential's quench, last relaxed in r²SCAN+rVV10 by our DFT code.", "cubic_cell_side_angstrom": 10.401, "positions_angstrom": {"Ga": [[8.5, 3.8, 8.12], [9.6, 9.06, 9.29], [4.97, 5.02, 7.72], [6.08, 2.4, 5.96], [2.97, 7.64, 3.92], [2.71, 2.5, 3.72], [2.5, 5.23, 5.69], [5.92, 6.95, 0.28], [5.2, 9.98, 6.96], [5.93, 4.18, 3.32], [8.17, 4.9, 5.49], [2.08, 10.02, 6.17]], "O": [[8.22, 9.82, 10.29], [3.22, 8.89, 9.98], [0.89, 5.55, 6.92], [4.96, 6.66, 9.08], [3.97, 6.22, 4.7], [6.98, 8.39, 6.36], [3.53, 1.19, 9.7], [5.75, 8.66, 1.03], [4.13, 3.9, 3.08], [8.69, 5.5, 7.29], [9.37, 7.96, 7.79], [9.18, 6.57, 5.0], [4.81, 3.73, 9.09], [8.65, 2.18, 9.12], [7.41, 3.51, 6.58], [6.51, 2.64, 4.19], [6.76, 5.53, 4.24], [0.86, 0.95, 6.55], [2.02, 3.04, 8.09], [1.93, 6.81, 9.45], [1.93, 3.55, 5.08], [7.56, 6.96, 1.57], [9.09, 10.16, 2.62], [6.15, 1.48, 10.38], [0.77, 2.15, 10.23], [5.82, 1.48, 7.61], [3.01, 7.11, 2.01], [2.22, 9.3, 4.41], [6.64, 0.42, 2.46], [7.51, 4.61, 9.65], [3.92, 0.32, 1.77], [4.68, 8.54, 3.82], [10.16, 4.7, 9.7], [3.51, 0.41, 7.05], [1.49, 6.62, 4.75], [9.53, 4.07, 4.45], [1.35, 9.81, 1.52], [10.03, 9.11, 5.23], [10.0, 3.09, 7.16], [6.12, 0.24, 5.4], [2.18, 2.54, 1.94], [6.11, 6.02, 6.7], [1.45, 4.85, 2.64], [0.61, 10.2, 9.17], [9.63, 2.34, 2.0], [1.77, 8.42, 7.1], [8.77, 1.31, 4.8], [10.09, 7.7, 0.09], [3.26, 5.65, 7.43], [8.49, 0.09, 7.39], [7.3, 8.58, 3.92], [0.43, 7.74, 2.62], [4.41, 8.32, 6.63], [1.05, 1.27, 3.94], [5.81, 9.62, 8.75], [9.5, 5.13, 1.82], [6.97, 3.42, 1.93], [5.23, 5.3, 1.08], [3.93, 1.41, 4.49], [4.57, 3.49, 6.49], [2.27, 4.45, 0.19], [7.51, 7.24, 9.59]], "Sn": [[3.28, 5.11, 1.75], [7.33, 0.68, 8.91], [2.14, 1.01, 0.71], [4.82, 10.15, 0.05], [4.98, 0.1, 3.55], [5.79, 7.26, 4.99], [0.2, 7.36, 6.31], [3.83, 2.23, 7.95], [0.46, 9.74, 3.42], [0.11, 2.45, 5.3], [7.64, 8.98, 1.91], [7.53, 7.05, 7.68], [1.61, 7.95, 0.74], [8.03, 1.84, 2.95], [1.56, 4.93, 8.71], [10.34, 5.92, 3.48], [0.17, 1.58, 8.38], [8.13, 9.84, 5.45], [3.37, 7.68, 8.26], [8.84, 6.06, 0.21], [0.46, 3.65, 1.19], [6.13, 3.52, 0.17]]}}, "density": {"method": "The volume that VASP's r²SCAN+rVV10 gave after the learned potential's quench.", "known_error": "It was 4% from the measured density (root mean square) in 45 oxide glasses and dense films.", "g_per_cm3": 6.55}, "thermal_conductivity": {"method": "Calculated by the harmonic theory of Allen and Feldman, in r²SCAN+rVV10 without spin, by our plane-wave PAW DFT code. That relaxed the cell's atoms again at its volume, to 0.003 eV/Å, and found its force constants by perturbation theory, at 500 eV and Γ. They were interpolated to 4×4×4 wavevectors, with the long-ranged forces of the Born charges. A mode's diffusivity sums its couplings to the others by the heat flux, and we gave that sum's delta function a Gaussian's standard deviation of 1.2 meV, which is four spacings of the lower half of the modes. The modes have Bose–Einstein statistics, and the structure is frozen at every temperature. Anharmonicity, the long free paths of sound waves, any electrons' heat and a film's interfaces are left out.", "known_error": "It usually reads low, and it failed its check on films. For about 55 bulk oxide glasses at room temperature, it gave a median 0.8 of the measured value, and 0.65 to 1.1 for eight in ten. About a quarter of those were measured as diffusivities, which we multiplied by our own heat capacities. For 19 oxide and nitride films the median was 0.8 too, but that range was 0.5 to 1.6, and it predicted the changes between one laboratory's films no better than assuming none. In–Zn and In–Ga–Zn oxides read 0.45 to 0.75, and no oxide of Hf or Zr could be checked. Other temperatures are nearly unchecked, and the cold values can be much lower still, as Si₃N₄'s was at 100 K.", "at_300_k_w_per_m_k": 0.924, "along_x_y_and_z_at_300_k_w_per_m_k": [0.922, 0.916, 0.933], "by_temperature_w_per_m_k": {"100 K": 0.476, "150 K": 0.654, "200 K": 0.777, "250 K": 0.863, "300 K": 0.924, "400 K": 0.997, "500 K": 1.04, "600 K": 1.06}}, "dielectric_response": {"method": "Perturbation theory in r²SCAN+rVV10 by our DFT code, on a shifted 2×2×2 mesh, with the ions' part from the harmonic modes at Γ. One soft mode can dominate that part in a cell.", "known_error": "These weren't themselves checked against measurements. In 356 oxide cells both constants were a median 2% above those of a method in VASP, whose static constant erred by about 25% against measured oxides. That one was 1.6 to 1.8 times too high for five of nine films with much La or Zr, and only 0.4 to 0.6 of the four highest measured constants, those of Nb₂O₅, SrTa₂O₆, LaLuO₃ and a bismuth borate.", "electronic_dielectric_constant": 4.31, "static_dielectric_constant": 16.2, "mean_born_charges_e": {"Ga": 3.15, "O": -2.09, "Sn": 4.18}}, "run_times": ["r²SCAN+rVV10 relaxation, perturbation theory with a field and Allen–Feldman sums in our DFT code (96 atoms): 595 s on 16 vCPUs (AMD EPYC)."]}